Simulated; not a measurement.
{"step": "cyclo[C(CCH2)CHCHCHCH]* → cyclo[C(CCH2)CCHCHCH]* + H*", "face": "CsCl-type RuSi(110)", "about": "Part of a network of reactions for the thermal atomic layer deposition of RuSi on itself. The slab was cut from the crystal at rev-vdW-DF2's lattice (a = 2.931 Å), and is 6.3 Å thick, with its lowest 50% of atoms held and Ru and Si outermost. In rev-vdW-DF2 it had the lowest surface energy of 8 endings of 5 low-index faces that aren't polar, each in its smallest cell, at chemical potentials midway between those of the film's equilibria with its two neighbouring solids. In rev-vdW-DF2's tests of this slab with Cl, CO and an adatom, a finer k-mesh than the energies' moved an energy of adsorption by up to 0.03 eV (1.5%), a wider cell (where the site was the same) by 0.02 eV (1.1%), and more held layers by 0.04 eV (2.2%), where the percentages are of those energies' mean size. The film is taken to be this form of the crystal, though it may grow in another, or be amorphous.", "method": "Plane-wave PAW DFT in our DFT code. rev-vdW-DF2 made the structures and vibrations, from starts that learned potentials proposed, and r²SCAN+rVV10, optB88-vdW and RPBE are single points on those structures. optB88-vdW is close kin to rev-vdW-DF2, so their agreement shows little, and RPBE has no dispersion, so it binds large fragments too weakly. A star marks what is adsorbed. Each fragment is alone in its cell on a clean face, where a film that grows is crowded and rough. Energies are electronic, with no zero-point energy unless they say so. The slab is Ru32Si32, with its lowest 32 atoms held, in a cell of 0.97 nm² by 25 Å, with a dipole correction. Its k-mesh is 2×2 shifted for structures and 3×3 for energies, which are extrapolated from a Gaussian smearing of 0.2 eV. Each energy had a search for lower electronic states. rev-vdW-DF2's also tested for a magnet, and the other methods have spin only where it found one. Wavenumbers are with the slab held still, so by the reduced mass the stretch of a bond to one of its atoms is too low, by up to about half where that atom is much the lighter. Reactants and products are each at their lowest found, and apart, from runs that aren't among those timed here. Free molecules and solids were relaxed in rev-vdW-DF2 too, in cells and meshes of their own, and each method has one cutoff for them and the slab. Atoms count as bonded within 1.22 times the sum of their covalent radii plus 0.1 Å, and hollows of different stacking aren't told apart.", "search": "The learned potential PET-MAD began 18 scans and 40 guesses with the bonds half made, and refined the lowest, which it also tried at 24 other places. Another learned potential climbed from 32 copies of the lowest tops. DFT tried 2 of the lowest paths, and a lower one may exist. Moves between sites and conformers are taken to be faster than the step. One calculator jumped between all these structures, which is the likely cause of any warning on its trajectory's energy.", "known_errors": ["Against 15 barriers of small molecules on Ru, Rh, Ir and NiAl, derived from measurements (three are those of functionals that match molecular beams, one of them RPBE), the mean absolute error was 0.41 eV (46% of the mean size) in rev-vdW-DF2, 0.50 (55%) in r²SCAN+rVV10, 0.35 (39%) in optB88-vdW and 0.16 (18%) in RPBE. On average rev-vdW-DF2 put the 7 from the gas 0.56 eV (77%) too low, the 5 splittings on the surface 0.29 eV (31%) too low and the 3 recombinations 0.28 eV (22%) too high. In rev-vdW-DF2, 29 differences between them of over 0.2 eV (0.87 on average) were 58% off, and 86% had the right sign. So rev-vdW-DF2 missed our pass mark (0.2 eV and 25%, with differences under 50% off and 85% right in sign). RPBE met it. Trends between faces are barely tested. No measured case had a halogen, a precursor or a large ligand, or was on Mo or a silicide.", "A random 162 steps were searched again on PET-MAD alone, about three times as hard and from another seed. In rev-vdW-DF2 its top was over 0.1 eV lower (about 14% of a typical barrier) in 24, and that much higher in 11. Only 10 of the lower ones were converged saddles that lead to the products, and those were at most 0.5 eV lower.", "As a test of the program alone, VASP made r²SCAN+rVV10 single points on the same structures for 1099 steps of smaller fragments without spin. Its barriers differed from our DFT code's by a mean 0.004 eV (0.6% of their mean size), and by at most 0.03."], "outcome": "The top is a saddle that was converged on DFT's forces, with a negative curvature along its mode. DFT relaxations from its two sides gave the structures before and after it. Those could stop at 0.05 eV/Å, so either may be a shelf and no true minimum.", "top_above_the_reactants_eV": {"rev-vdW-DF2": 0.93, "r²SCAN+rVV10": 1.05, "optB88-vdW": 0.91, "RPBE": 0.79, "range": "0.26 eV, 28% of their mean size (0.14 eV without RPBE)"}, "top_above_the_free_molecule_eV": {"rev-vdW-DF2": -1.66, "r²SCAN+rVV10": -1.84, "optB88-vdW": -1.44, "RPBE": 0.17, "range": "2.01 eV, 157% of their mean size (0.40 eV without RPBE)", "signs": "differ, but only by RPBE's"}, "reaction_energy_eV": {"rev-vdW-DF2": -0.07, "r²SCAN+rVV10": -0.1, "optB88-vdW": -0.15, "RPBE": -0.15, "range": "0.08 eV, 68% of their mean size (0.08 eV without RPBE)", "signs": "agree"}, "rates": {"about": "By transition-state theory, at kT/h over the highest in free energy of the top and the two sides, with no tunnelling, diffusion or count of equivalent paths. Where two fragments meet, a constant is per site, and is to be multiplied by both coverages. The adsorbate's atoms vibrate harmonically on a rigid slab, with imaginary modes and those under 50 cm⁻¹ raised to that, which understates the entropy of what is loosely bound.", "°C": [200, 300, 400], "forward": {"rev-vdW-DF2_zero_point_change_to_the_top_eV": -0.16, "rev-vdW-DF2_prefactor_over_the_top_at_300_°C_per_s": "3.3e+13", "log10_rate_constant_per_s": {"rev-vdW-DF2": [5.1, 6.7, 7.8], "r²SCAN+rVV10": [3.9, 5.7, 6.9], "optB88-vdW": [5.4, 6.9, 8.0], "RPBE": [6.6, 7.9, 8.8], "range": [2.7, 2.2, 1.9], "range_without_RPBE": [1.5, 1.2, 1.1]}}, "backward": {"rev-vdW-DF2_zero_point_change_to_the_top_eV": -0.03, "rev-vdW-DF2_prefactor_over_the_top_at_300_°C_per_s": "8.2e+12", "log10_rate_constant_per_s": {"rev-vdW-DF2": [2.5, 4.3, 5.6], "r²SCAN+rVV10": [0.9, 3.0, 4.5], "optB88-vdW": [1.9, 3.8, 5.2], "RPBE": [3.1, 4.9, 6.1], "range": [2.2, 1.9, 1.6], "range_without_RPBE": [1.6, 1.3, 1.1]}}, "from_the_gas": {"about": "Of an ideal gas that is trapped at every collision, and then either leaves or takes this step, on 15 sites a nm².", "collisions_per_site_and_s_at_10_Pa": [8500.0, 7700.0, 7100.0], "log10_chance_per_collision": {"rev-vdW-DF2": [0.0, 0.0, 0.0], "r²SCAN+rVV10": [0.0, 0.0, 0.0], "optB88-vdW": [0.0, 0.0, 0.0], "RPBE": [-7.4, -7.1, -6.9], "range": [7.4, 7.1, 6.9], "range_without_RPBE": [0.0, 0.0, 0.0]}}}, "in_rev-vdW-DF2": {"apart": {"cyclo[C(CCH2)CHCHCHCH]*": "C to 1 Ru (×5); C to 1 Ru and 1 Si; C to 1 Si", "cyclo[C(CCH2)CCHCHCH]*": "C to 1 Ru (×3); C to 1 Ru and 1 Si; C to 2 Ru and 1 Si", "H*": "H to 1 Ru"}, "along_the_path": {"before": {"eV_against_the_top_on_the_structures_mesh": -0.72, "parting_C6–H7_Å": 1.1, "bonded": "C to 1 Ru (×3); C to 1 Ru and 1 Si"}, "top": {"eV_against_the_top_on_the_structures_mesh": 0.0, "parting_C6–H7_Å": 1.67, "bonded": "C to 1 Ru (×2); C to 1 Ru and 1 Si (×2); C to 1 Si; H to 1 Ru"}, "after": {"eV_against_the_top_on_the_structures_mesh": -0.09, "parting_C6–H7_Å": 2.24, "bonded": "C to 1 Ru (×2); C to 1 Ru and 1 Si; C to 1 Si; C to 2 Ru and 1 Si; H to 1 Ru"}}, "at_the_top": {"bonds_to_the_slab_Å": {"C1–Ru(s)": [2.27], "C4–Si(s)": [1.93], "C4–Ru(s)": [2.3], "C5–Si(s)": [2.24], "C6–Ru(s)": [2.09], "C6–Si(s)": [2.24], "H7–Ru(s)": [1.64], "C8–Ru(s)": [2.32]}, "own_bonds_Å": {"C1–C4": 1.41, "C4–C5": 1.46, "C5–C6": 1.44, "C6–C8": 1.46, "C8–C10": 1.45, "C5–C12": 1.45, "C10–C12": 1.38}, "bader_charge_e": -1.42, "bader_charges_e": {"C1": -0.12, "C4": -0.69, "C5": -0.2, "C6": -0.36, "C8": -0.13, "C10": -0.04, "C12": -0.05}, "work_function_eV": {"clean": 5.14, "with_it": 4.57}, "d_band_centre_of_the_bonded_atoms_when_clean_eV": -1.33, "largest_move_of_a_slab_atom_Å": 0.26, "wavenumbers_cm-1": "647i 116 130 214 234 235 284 326 334 449 483 524 566 597 675 693 724 742 814 870 885 909 1023 1044 1052 1086 1207 1257 1269 1325 1382 1443 1457 1880 2997 3075 3080 3112 3129", "structure_Å": "C1 0.00 0.00 2.13; H2 0.03 0.85 2.82; H3 -0.88 -0.64 2.22; C4 1.20 -0.55 1.65; C5 2.50 0.02 2.03; C6 3.72 -0.55 1.54; H7 3.89 -2.21 1.63; C8 4.82 0.21 2.14; H9 5.77 -0.27 2.41; C10 4.21 1.20 2.99; H11 4.77 1.90 3.62; C12 2.84 1.09 2.94; H13 2.13 1.72 3.46; Ru(s) 0.16 0.57 -0.07; Si(s) 1.23 -1.87 0.24; Si(s) 2.79 0.68 -0.09; Ru(s) 3.86 -1.97 0.01; Ru(s) 5.36 0.52 -0.09"}}, "notes": ["No barrier was sought between the gas and its adsorbed state."], "run_times": ["a search for a fragment's poses with the learned potential PET-MAD (77 atoms): 484 s on 16 vCPUs (Intel Xeon).", "a search for a step's saddles with the learned potential PET-MAD (77 atoms): 1,529 s on 16 vCPUs (Intel Xeon).", "rev-vdW-DF2 search for a saddle and its ends in our DFT code, with the learned potential PET-MAD choosing the steps (77 atoms): 371 s on 16 vCPUs (AMD EPYC).", "rev-vdW-DF2 relaxation of a slab in our DFT code (64 atoms): 22 s on 16 vCPUs (AMD EPYC).", "rev-vdW-DF2 single point on a slab in our DFT code, with a search for lower electronic states, 3 runs (64 to 77 atoms): 13 to 657 s each on 16 vCPUs (AMD EPYC, Intel Xeon).", "r²SCAN+rVV10 single point on a slab in our DFT code, with a search for lower electronic states, 2 runs (64 to 77 atoms): 79 to 277 s each on 16 vCPUs (AMD EPYC, Intel Xeon).", "optB88-vdW single point on a slab in our DFT code, with a search for lower electronic states, 2 runs (64 to 77 atoms): 22 to 34 s each on 16 vCPUs (AMD EPYC).", "RPBE single point on a slab in our DFT code, with a search for lower electronic states, 2 runs (64 to 77 atoms): 19 to 63 s each on 16 vCPUs (AMD EPYC, Intel Xeon).", "searches for saddles and their ends with a learned potential, and not DFT (77 atoms): 12 s on one shared H100.", "rev-vdW-DF2 force constants of an adsorbate by finite differences in our DFT code, 3 runs (77 atoms): 269 to 453 s each on 16 vCPUs (AMD EPYC, Intel Xeon)."]}